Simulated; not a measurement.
{"material": "amorphous Al₄₀B₂₉Si₂₆Zr₅ oxide", "family": "silicate glasses and oxynitrides", "design": {"base": "Al", "second": "Si", "second_percent": 26, "third": "Zr", "third_percent": 5, "fourth": "B", "fourth_percent": 29, "nitrogen": 0}, "nominal_atomic_percent": {"Al": 15.07, "B": 10.92, "O": 62.34, "Si": 9.79, "Zr": 1.88}, "method": "One cell of this glass, which learned potentials quenched from the melt and DFT then relaxed. One cell's values scatter about the glass's. Springs kept the hot anions from pairing. So fast a quench leaves more disorder than a real glass has, and the composition may really crystallise or unmix. VASP then calculated the cells in r²SCAN+rVV10 at one k-point, without spin. A cell counts as relaxed if no force is over 0.15 eV/Å. A learned potential proposes how the ions follow a strain or a field, and directions in which it slides are pinned. That can leave one cell's modulus a fifth too high. The moduli are Voigt's averages, an upper bound. Neighbours are counted within 1.32 times the cation's usual distance to its three nearest anions, and their means are over the cations. The mean bond length averages each kind of bond's median. The formation energy is from the elements' crystals and molecules, whose runs had their own cutoff and k-meshes, with no correction. The electrons' responses are plain r²SCAN's. The spectrum is of independent electrons on a finer mesh, with the empty bands raised by HSE06's shift. Tauc's line is fitted where α is 30,000 to 100,000 per cm, and no gap is given where it ends well below the cells' lowest transitions. The index is at 633 nm, from ε∞ in a finite field, with that spectrum's dispersion.", "check_against_measurements": {"summary": "Against measurements on dense films and bulk glasses of oxides and oxynitrides, this method's mean error, and its root-mean-square error in a change, were: density 1% low and 5% (45 cases); Young's modulus 18% low and 21% (29 cases); index 1% high and 3% (34 cases); dielectric constant κ 3% low and 37% (76 cases); Tauc gap 13% low and 23% (31 cases, and 1 with no value). Over amorphous materials of all sorts, they were 1% high and 2% for 50 bond lengths, and 1% high and 13% for 53 coordination numbers. No formation energy or thermal conductivity was compared.", "properties": {"density": {"bar": "met", "least_change_taken_as_resolved": "12%"}, "Young's modulus": {"bar": "missed, with an error in a change of 21% (23% among films), against a bar of 11% and 64% for predicting no change", "least_change_taken_as_resolved": "26%"}, "refractive index": {"bar": "missed, with an error in a change of 4.1% among films, against a bar of 3.5% and 19% for predicting no change", "least_change_taken_as_resolved": "7%"}, "dielectric constant κ": {"bar": "missed, with an error in a change of 37% (45% among films), against a bar of 15% and 90% for predicting no change", "least_change_taken_as_resolved": "57%"}, "Tauc gap": {"bar": "missed, with an error in a change of 23%, against a bar of 9% and 39% for predicting no change", "least_change_taken_as_resolved": "26%"}, "mean bond length": {"bar": "missed, with an error in a change of 2.7% among films, against a bar of 2% and 22% for predicting no change", "least_change_taken_as_resolved": "4%"}, "mean coordination number": {"bar": "missed, with an error in a change of 13% (15% among films), against a bar of 10% and 69% for predicting no change", "least_change_taken_as_resolved": "17%"}}}, "atoms_in_the_cell": {"Al": 15, "B": 11, "O": 63, "Si": 10, "Zr": 2}, "density_g_per_cm3": 2.649, "youngs_modulus_gpa": 76.423, "mean_coordination": 3.947, "mean_bond_length_angstrom": 1.674, "formation_energy_ev_per_atom": -2.925, "static_dielectric_constant": 6.05, "refractive_index": 1.588, "tauc_gap_ev": 6.586, "bulk_modulus_gpa": 44.671, "shear_modulus_gpa": 31.453, "electronic_dielectric_constant": 2.487, "hse06_gap_between_levels_at_gamma_ev": 6.03, "failures": [], "structure_from_the_learned_potential": {"cubic_cell_side_angstrom": 10.829, "positions_angstrom": {"Al": [[3.843, 0.968, 5.79], [2.65, 5.23, 9.352], [2.453, 2.592, 2.108], [1.655, 10.444, 0.727], [0.339, 8.781, 6.37], [8.417, 8.29, 4.406], [0.23, 3.479, 8.411], [9.458, 3.735, 5.684], [0.819, 6.64, 7.932], [8.743, 5.148, 8.529], [1.327, 5.586, 5.252], [2.235, 10.168, 8.193], [7.292, 9.377, 8.676], [3.817, 2.218, 8.695], [4.447, 10.524, 9.95]], "B": [[0.492, 8.741, 9.542], [4.637, 1.872, 3.558], [6.511, 0.236, 6.829], [3.736, 7.658, 8.668], [5.162, 6.108, 5.038], [6.146, 2.271, 10.565], [2.988, 5.189, 1.159], [3.947, 9.081, 1.773], [2.436, 3.292, 6.717], [6.547, 4.195, 1.321], [1.728, 10.592, 5.849]], "O": [[7.293, 7.601, 2.891], [7.094, 9.494, 4.351], [8.732, 9.56, 9.569], [6.901, 3.575, 2.479], [5.087, 1.63, 9.893], [5.984, 3.522, 0.26], [0.634, 8.385, 8.211], [7.577, 10.048, 1.816], [9.428, 5.366, 10.082], [10.615, 4.832, 4.836], [7.264, 7.819, 7.718], [6.043, 9.88, 9.745], [7.853, 3.697, 5.054], [3.036, 10.335, 6.447], [4.161, 0.736, 4.115], [7.334, 1.635, 10.625], [3.475, 3.803, 9.1], [8.72, 7.28, 0.819], [5.012, 7.135, 8.804], [10.699, 0.48, 3.55], [3.17, 8.09, 2.271], [0.034, 7.78, 10.33], [3.139, 0.606, 9.032], [2.124, 4.132, 1.378], [7.042, 5.332, 8.258], [8.132, 6.854, 5.416], [2.976, 5.918, 0.047], [0.948, 7.026, 6.216], [1.168, 9.498, 4.885], [1.293, 2.796, 3.464], [2.719, 6.77, 8.373], [1.38, 2.77, 7.366], [4.194, 6.905, 4.462], [9.531, 3.896, 7.536], [1.622, 1.436, 0.957], [1.793, 6.139, 3.646], [1.164, 9.887, 9.888], [0.858, 10.415, 7.0], [5.402, 6.341, 6.371], [10.137, 0.603, 0.581], [9.891, 8.698, 3.599], [10.227, 2.237, 5.351], [7.513, 10.466, 7.278], [5.194, 9.269, 2.258], [4.118, 2.33, 2.388], [8.951, 5.487, 2.75], [0.955, 5.097, 8.734], [1.061, 9.583, 2.075], [5.801, 5.18, 4.309], [5.542, 2.573, 4.344], [6.763, 5.549, 1.184], [0.241, 6.016, 1.23], [9.6, 6.548, 7.743], [10.319, 3.108, 1.539], [3.844, 5.555, 2.187], [5.438, 0.811, 6.612], [9.414, 8.777, 6.288], [0.093, 2.55, 9.829], [2.439, 4.465, 6.033], [3.509, 8.992, 8.846], [3.601, 2.445, 6.826], [3.496, 9.963, 0.711], [1.801, 1.031, 5.224]], "Si": [[6.101, 6.52, 7.786], [7.922, 6.405, 1.929], [0.262, 9.739, 3.442], [6.689, 9.195, 2.823], [10.018, 6.559, 0.164], [8.656, 7.445, 6.79], [3.259, 6.704, 3.148], [6.599, 3.775, 4.077], [0.526, 1.691, 4.403], [0.053, 2.035, 0.494]], "Zr": [[8.31, 10.8, 0.19], [0.003, 4.696, 2.641]]}}, "structure_relaxed_by_dft": {"cubic_cell_side_angstrom": 10.774, "positions_angstrom": {"Al": [[3.842, 0.926, 5.714], [2.649, 5.217, 9.287], [2.44, 2.588, 2.076], [1.631, 10.397, 0.703], [0.325, 8.731, 6.334], [8.364, 8.268, 4.428], [0.243, 3.43, 8.365], [9.404, 3.698, 5.68], [0.773, 6.606, 7.911], [8.691, 5.085, 8.535], [1.33, 5.553, 5.235], [2.22, 10.156, 8.152], [7.289, 9.311, 8.642], [3.852, 2.221, 8.624], [4.438, 10.459, 9.888]], "B": [[0.435, 8.73, 9.482], [4.617, 1.844, 3.493], [6.53, 0.152, 6.686], [3.704, 7.638, 8.651], [5.124, 6.075, 5.033], [6.176, 2.28, 10.47], [2.985, 5.163, 1.136], [3.913, 9.058, 1.774], [2.463, 3.263, 6.666], [6.517, 4.208, 1.304], [1.728, 10.522, 5.8]], "O": [[7.225, 7.619, 2.913], [7.035, 9.481, 4.417], [8.744, 9.468, 9.524], [6.862, 3.572, 2.459], [5.122, 1.632, 9.796], [6.003, 3.53, 0.222], [0.547, 8.348, 8.156], [7.515, 10.075, 1.877], [9.364, 5.364, 10.081], [10.556, 4.801, 4.845], [7.215, 7.753, 7.696], [6.056, 9.832, 9.731], [7.811, 3.65, 5.036], [3.03, 10.254, 6.411], [4.138, 0.69, 4.023], [7.376, 1.65, 10.526], [3.51, 3.819, 8.988], [8.666, 7.308, 0.847], [4.971, 7.092, 8.805], [10.655, 0.48, 3.514], [3.153, 8.043, 2.252], [0.051, 7.757, 10.3], [3.14, 0.633, 8.987], [2.112, 4.109, 1.318], [6.993, 5.272, 8.258], [8.043, 6.79, 5.382], [2.98, 5.915, 0.035], [0.938, 6.985, 6.191], [1.156, 9.431, 4.845], [1.298, 2.803, 3.443], [2.675, 6.772, 8.341], [1.404, 2.744, 7.321], [4.164, 6.882, 4.453], [9.475, 3.842, 7.523], [1.598, 1.431, 0.955], [1.772, 6.102, 3.626], [1.142, 9.872, 9.804], [0.844, 10.374, 6.953], [5.346, 6.292, 6.374], [10.083, 0.557, 0.6], [9.808, 8.657, 3.559], [10.185, 2.211, 5.337], [7.517, 10.392, 7.25], [5.141, 9.276, 2.288], [4.111, 2.325, 2.323], [8.88, 5.489, 2.756], [0.953, 5.053, 8.688], [1.054, 9.513, 2.04], [5.77, 5.155, 4.3], [5.501, 2.542, 4.31], [6.698, 5.573, 1.197], [0.251, 6.021, 1.27], [9.54, 6.471, 7.706], [10.234, 3.088, 1.548], [3.828, 5.505, 2.189], [5.448, 0.709, 6.466], [9.339, 8.692, 6.217], [0.065, 2.516, 9.782], [2.46, 4.434, 5.977], [3.506, 8.982, 8.818], [3.628, 2.399, 6.765], [3.469, 9.928, 0.701], [1.823, 1.018, 5.171]], "Si": [[6.048, 6.46, 7.786], [7.855, 6.427, 1.949], [0.252, 9.676, 3.403], [6.622, 9.211, 2.877], [9.965, 6.564, 0.209], [8.588, 7.36, 6.755], [3.239, 6.668, 3.133], [6.559, 3.751, 4.057], [0.539, 1.686, 4.375], [0.023, 2.007, 0.507]], "Zr": [[8.251, 10.713, 0.2], [10.752, 4.679, 2.65]]}}, "run_times": ["melt and quench on the learned potential PET-MAD-S 1.6 (with VASP's single points, to correct its pressure), 6 runs (98 to 101 atoms): 3,332 to 8,113 s each on 4 vCPUs (AMD EPYC, Intel Xeon).", "r²SCAN+rVV10 relaxation in VASP, 6 runs (98 to 101 atoms): 227 to 404 s each on 16 vCPUs (AMD EPYC).", "r²SCAN response to a field in VASP, 4 runs (98 to 101 atoms): 1,243 to 1,605 s each on 16 vCPUs (AMD EPYC).", "r²SCAN response to a field in VASP (again, by damped steps, as the Born charges had missed their sum rule), 2 runs (101 atoms): 1,270 to 1,883 s each on 16 vCPUs (AMD EPYC).", "r²SCAN+rVV10 force constants in VASP, 4 runs (98 to 101 atoms): 279 to 633 s each on 16 vCPUs (AMD EPYC).", "r²SCAN+rVV10 elastic constants in VASP, 6 runs (98 to 101 atoms): 620 to 1,215 s each on 16 vCPUs (AMD EPYC, Intel Xeon).", "HSE06 levels in VASP, 4 runs (98 to 101 atoms): 108 to 176 s each on 16 vCPUs (AMD EPYC).", "r²SCAN optical spectrum in VASP, 4 runs (98 to 101 atoms): 580 to 905 s each on 16 vCPUs (AMD EPYC)."]}